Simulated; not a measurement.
{"formula": "Pd2PtAl", "space_group": "I4/mcm", "property": "electric field gradients and quadrupole couplings", "method": {"name": "r²SCAN", "program": "our DFT code", "known_error": "These runs use's own PAW data, which differ from the ground state's."}, "notes": ["The gradients are for atoms at rest. Vzz is the tensor's principal value of largest size. A coupling is the size of eQVzz/h, for the isotope's tabulated quadrupole moment Q (Stone, IAEA, INDC(NDS)-0833, 2021).", "Spin–orbit coupling is left out, which can move the gradients at and beside Pt. In our tests it moved some heavy elements' by next to nothing, and Bi's in Bi₂Se₃ by over half.", "We haven't compared a gradient at Pt with measurement, so the known error doesn't cover it."], "caution": "Some of these results are doubtful; see the notes after them.", "structure": {"cell": {"a": 5.389, "c": 8.025}, "sites": [["Pd", "8h", 0.2005, 0.7005, 0], ["Pt", "4a", 0, 0, 0.25], ["Al", "4b", 0, 0.5, 0.25]], "relaxed_in": "r²SCAN", "starting_structure": "a calculated one, made by putting other elements into a structure from the Materials Project or the Crystallography Open Database and relaxing it with the learned potential PET-OMat"}, "values": {"sites": {"Pd": {"Vzz_1e21_V_per_m2": 4.83, "asymmetry": 0.82, "isotope": "105Pd", "quadrupole_coupling_size_MHz": 77.1, "highest_NQR_line_MHz": 21.0}, "Pt": {"Vzz_1e21_V_per_m2": -12.0, "asymmetry": 0.0, "Vzz_axis": "along c"}, "Al": {"Vzz_1e21_V_per_m2": -1.1, "asymmetry": 0.0, "isotope": "27Al", "quadrupole_coupling_size_MHz": 3.89, "highest_NQR_line_MHz": 1.17}}}, "ground_state": {"method": "r²SCAN", "program": "our DFT code", "energy_above_hull_meV_per_atom": 10, "magnetic_order": "none"}, "notes_on_the_results": {"notes": ["By Löwdin's projections in our DFT code, Pt's d orbitals hold 9.07 electrons, and dxy + dx²−y² − (dxz + dyz)/2 − dz² is −0.02, with z along the axis of Vzz. These counts move charge from anions to cations, so they compare only between sites with like neighbours, and to about 0.03 electron. A positive imbalance makes Vzz more positive, but uneven p orbitals, which aren't counted, often outweigh it.", "The gradient at Pd and Pt is what is left of large parts that cancel. In our repeats of gradients over 0.3 × 10²¹ V/m² that passed our other checks, our DFT code's and VASP's sizes differed by over a quarter at 3 of 36 sites of Pd.", "At Pd and Al, a coarser mesh of k-points may change the gradient by up to a quarter, or by 0.04 × 10²¹ V/m² where it is small.", "Where the asymmetry is near 1, Vzz's sign and axis say little."]}, "run_times": {"this_property": ["Our DFT code, r²SCAN single point with electric field gradients (8 atoms, 15×15×15 k-mesh): 1.9 min on 4 vCPUs (Intel Xeon).", "Our DFT code, r²SCAN single point with electric field gradients on a coarser k-mesh as a check (8 atoms, 12×12×12 k-mesh): 72 s on 4 vCPUs (Intel Xeon).", "Our DFT code, r²SCAN single point (8 atoms, 9×9×9 k-mesh): 18 s on 4 vCPUs (AMD EPYC).", "Together these used 13 vCPU-minutes."]}}